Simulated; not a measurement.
{"fragment": "NH", "formula": "HN", "covered_by": "C*, 4 in the cell, or 4.0 a nm²", "face": "Rh(111)", "about": "Part of a network of reactions for the thermal atomic layer deposition of Rh on itself. The slab was cut from the crystal at rev-vdW-DF2's lattice (a = 3.811 Å), and is 6.6 Å thick, with its lowest 50% of atoms held. In rev-vdW-DF2's tests of this slab with Cl, CO and an adatom, a finer k-mesh than the energies' moved an energy of adsorption by up to 0.01 eV (0.6%), a wider cell (where the site was the same) by 0.04 eV (2.1%), and more held layers by 0.06 eV (3.0%), where the percentages are of those energies' mean size. The clean slab has no moment in rev-vdW-DF2, but r²SCAN+rVV10 has a magnetic state that is 3 meV an atom lower, which isn't used.", "method": "Plane-wave PAW DFT in our DFT code. rev-vdW-DF2 made the structures and vibrations, from starts that learned potentials proposed, and r²SCAN+rVV10, optB88-vdW and RPBE are single points on those structures. optB88-vdW is close kin to rev-vdW-DF2, so their agreement shows little. RPBE has no dispersion, so it binds large fragments too weakly, to the slab and to each other. A star marks what is adsorbed. Energies are electronic, with no zero-point energy unless they say so. PET-MAD ran with D3 dispersion. The slab is Rh64, with its lowest 32 atoms held, in a cell of 1.01 nm² by 22.5 Å, with a dipole correction. Its k-mesh is 2×2 shifted for structures and 3×3 shifted for energies, which are extrapolated from a Gaussian smearing of 0.2 eV. Each energy had a search for lower electronic states. rev-vdW-DF2's also tested for a magnet, and the other methods have spin only where it found one. In a bond or a structure the slab's atoms are marked (s) and the layer's (l), and z is from the slab's highest atom under the layer alone. Atoms count as bonded within 1.22 times the sum of their covalent radii plus 0.1 Å, and hollows of different stacking aren't told apart. Wavenumbers are with the slab held still, so by the reduced mass the stretch of a bond to one of its atoms is too low, by up to about half where that atom is much the lighter. The layer is held still too, so the stretch of a heavy atom's bond to one of its light atoms can be several times too low. The layer's copies are spectators, and whatever the equation names is added to them. Every structure has that same count, which stay whole on the slab but are arranged anew, and its energy is taken against the layer alone, as its own search arranged it, which needn't be the lowest way. What is added can squeeze the spectators into the rest of a small cell, which can cost more than on a wide face at this coverage. Only a metal atom that is added, bare or in a complex, may bond to spectators, and not if one of its ligands is their like. Any other bond to one counts as another species, and so as another step. Whether such a layer would form, or last at a process's temperature, isn't tested here.", "the_layer_alone_in_rev-vdW-DF2": {"copies_by_their_bonds": {"C to 3 Rh": 4}}, "known_errors": ["Against 9 binding energies of H, O and small molecules on Ru, Rh and Ir, derived from measurements, the mean absolute error was 0.33 eV (29% of the mean size) in rev-vdW-DF2, 0.49 (43%) in r²SCAN+rVV10, 0.33 (29%) in optB88-vdW and 0.29 (25%) in RPBE. In rev-vdW-DF2, all of them were too strong. RPBE's error is mostly that of NH₃ and two alkanes, which it binds too weakly or not at all. In rev-vdW-DF2, 7 differences between them of over 0.2 eV (0.61 on average) were 25% off, and 100% had the right sign. So rev-vdW-DF2 missed our pass mark (0.2 eV and 25%, with differences under 50% off and 85% right in sign). Trends between faces are barely tested. No measured case had a halogen, a precursor or a large ligand, or was on Mo or a compound.", "That check is of clean faces. Among spectators only two values were checked, water's binding among O on Ru and CO's barrier to burning among O on Rh (with 0.44 of a layer, against the measured 0.5), and the mean absolute error was 0.18 eV (20% of the mean size) in rev-vdW-DF2, 0.33 (37%) in r²SCAN+rVV10, 0.18 (21%) in optB88-vdW and 0.27 (30%) in RPBE. These are too few for a pass.", "A lower arrangement may exist. A fragment that is no step's reactant has seldom had such a start.", "Of 161 random states and tops on covered faces, a search twice as long from another seed found one lower by over 0.1 eV for 29 (18%), by 1.12 eV at most, and only a higher one for 25. It found one for 1 of the 2 that had none.", "In 14 random cases with no spin in the narrower cells, VASP's r²SCAN+rVV10 gave the saddles' heights over their two ends within 0.008 eV of this program's on average (1.0% of their mean size), and 0.04 eV at worst."], "search": "The learned potential PET-MAD relaxed 56 starts, and then 32 changes to the lowest. Some were set aside, as it bonded to a spectator (2 starts). Another learned potential relaxed the lowest again. DFT relaxed 4 of the proposed structures.", "reaction": "NH3(g) → NH* + H2(g)", "its_energy_eV": {"covered": {"rev-vdW-DF2": 0.08, "r²SCAN+rVV10": 0.08, "optB88-vdW": 0.08, "RPBE": 0.56, "range": "0.48 eV, 240% of their mean size (0.00 eV without RPBE)", "signs": "agree"}, "clean": {"rev-vdW-DF2": -0.25, "r²SCAN+rVV10": -0.28, "optB88-vdW": -0.24, "RPBE": 0.26}}, "rise_from_the_clean_face_eV": {"rev-vdW-DF2": 0.33, "r²SCAN+rVV10": 0.36, "optB88-vdW": 0.32, "RPBE": 0.3, "range": "0.06 eV, 18% of their mean size (0.04 eV without RPBE)", "signs": "agree"}, "in_rev-vdW-DF2": {"bonded": "N to 3 Rh", "bonded_on_the_clean_face": "N to 3 Rh", "bonds_to_the_slab_Å": {"N1–Rh(s)": [1.97, 1.97, 1.97]}, "own_bonds_Å": {"N1–H2": 1.03}, "bader_charge_e": -0.46, "bader_charges_e": {"N1": -0.88, "H2": 0.42}, "work_function_eV": {"the_layer_alone": 5.79, "with_it": 5.46}, "wavenumbers_cm-1": "406 415 573 695 701 3358", "to_the_nearest_spectators_Å": ["N1–C(l) 4.08", "N1–C(l) 4.13", "N1–C(l) 4.16"], "structure_Å": "N1 0.00 0.00 1.24; H2 0.01 0.01 2.26; Rh(s) 0.06 -1.54 0.01; Rh(s) -1.34 0.76 0.01; Rh(s) 1.30 0.80 -0.01; C(l) -2.66 -3.09 0.98; C(l) -1.34 3.89 0.99; C(l) 4.05 -0.90 1.04"}, "run_times": ["a search for a fragment's layers with the learned potential PET-MAD (78 atoms): 1,250 s on 16 vCPUs (AMD EPYC).", "anneals by molecular dynamics, and relaxations with a learned potential, and not DFT (68 atoms): 136 s on one shared H100.", "relaxations with a learned potential, and not DFT, 2 runs (68 to 70 atoms): 1 to 2 s each on one shared H100.", "rev-vdW-DF2 relaxation of a slab in our DFT code, 9 runs (68 to 70 atoms): 26 to 77 s each on 16 vCPUs (AMD EPYC).", "rev-vdW-DF2 single point on a slab in our DFT code, with a search for lower electronic states, 3 runs (68 to 70 atoms): 28 to 218 s each on 16 vCPUs (AMD EPYC).", "a search for a fragment's poses with the learned potential PET-MAD (66 atoms): 81 s on 16 vCPUs (AMD EPYC).", "a search for a fragment's poses among spectators with the learned potential PET-MAD (70 atoms): 105 s on 16 vCPUs (AMD EPYC).", "r²SCAN+rVV10 single point on a slab in our DFT code, with a search for lower electronic states, 2 runs (68 to 70 atoms): 116 to 302 s each on 16 vCPUs (AMD EPYC, Intel Xeon).", "optB88-vdW single point on a slab in our DFT code, with a search for lower electronic states, 2 runs (68 to 70 atoms): 49 to 65 s each on 16 vCPUs (AMD EPYC).", "RPBE single point on a slab in our DFT code, with a search for lower electronic states, 2 runs (68 to 70 atoms): 29 to 96 s each on 16 vCPUs (AMD EPYC, Intel Xeon).", "rev-vdW-DF2 force constants of an adsorbate by finite differences in our DFT code (70 atoms): 472 s on 16 vCPUs (AMD EPYC)."]}